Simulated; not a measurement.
{"formula": "Li2CaCdSb2", "space_group": "Pmc2_1", "property": "Mössbauer parameters", "of": {"nucleus": "121Sb"}, "method": {"name": "r²SCAN", "program": "dft", "known_error": "In our tests its isomer shifts missed 16 measured ones by 0.5 mm/s on average, and its quadrupole couplings missed 83 measured ones of various elements, three of them Sb's, by 10% in the median."}, "notes": ["The parameters are for atoms at rest. Velocities are for the γ ray of 37.13 keV. The coupling is eQVzz, for the ground level's tabulated quadrupole moment Q of −543 mb (Stone, IAEA, INDC(NDS)-0833, 2021). A site's number counts its element's sites in the structure's order.", "The isomer shift is against InSb, from the density at the nucleus by a straight line that is fitted to the measured shifts of 16 sites. In our tests that line put InSb itself at +0.47 mm/s, and not at zero. How well it ranks similar crystals hasn't been tested.", "Spin–orbit coupling is left out, which can move the gradients at and beside Sb. In our tests it moved some heavy elements' by next to nothing, and Bi's in Bi₂Se₃ by over half.", "Where the asymmetry is near 1, the signs and Vzz's axis say little.", "The remaining notes are on the crystal's structure and ground state.", "With spin–orbit coupling a gap in r²SCAN is usually too narrow, so it needn't be nearer the real one than the gap without."], "caution": "The crystal's structure or ground state is in some doubt; see the notes after the results.", "structure": {"cell": {"a": 4.541, "b": 8.485, "c": 7.688}, "sites": [["Li", "2a", 0, 0.1781, 0], ["Li", "2b", 0.5, 0.0757, 0.3239], ["Ca", "2a", 0, 0.4308, 0.3947], ["Cd", "2b", 0.5, 0.3026, 0.7316], ["Sb", "2a", 0, 0.1276, 0.626], ["Sb", "2b", 0.5, 0.3648, 0.1099]], "relaxed_in": "r²SCAN", "starting_structure": "a calculated one, made by putting other elements into a structure from the Materials Project or the Crystallography Open Database and relaxing it with the learned potential PET-OMat"}, "values": {"sites": {"Sb1": {"isomer_shift_mm_per_s": 0.87, "quadrupole_coupling_mm_per_s": 8.19, "Vzz_1e21_V_per_m2": -18.7, "asymmetry": 0.37, "Vzz_axis": "at 72° to its shortest bond (to Li)"}, "Sb2": {"isomer_shift_mm_per_s": 1.3, "quadrupole_coupling_mm_per_s": -7.17, "Vzz_1e21_V_per_m2": 16.4, "asymmetry": 0.84, "Vzz_axis": "at 52° to its shortest bond (to Li)"}}, "mean_isomer_shift_mm_per_s": 1.09}, "ground_state": {"method": "r²SCAN", "program": "dft", "energy_above_hull_meV_per_atom": 23, "magnetic_order": "none"}, "notes_on_the_results": {"notes": ["By Löwdin's projections, Sb1's valence shell holds 1.72 s and 4.58 p electrons, of which the p orbital along the axis of Vzz holds 1.61 electrons, and the two across it 1.48 each on average; Sb2's valence shell holds 1.65 s and 4.50 p electrons, of which the p orbital along the axis of Vzz holds 1.44 electrons, and the two across it 1.53 each on average. These counts move charge from anions to cations, so they compare only between sites with like neighbours, and to about 0.03 electron. In our tests an imbalance of under 0.2 electron followed the gradient poorly. In a few test crystals an s electron was worth about −19 mm/s of shift, and a p electron +1.", "The remaining notes are on the crystal's structure and ground state.", "Without spin–orbit coupling, a narrow gap in r²SCAN of a compound of Sb, Te, Hg or Tl can be too wide as well as too narrow."]}, "run_times": {"this_property": ["r²SCAN single point with electric field gradients (12 atoms, 144 k-points): 37 s on 4 vCPUs (Intel Xeon).", "r²SCAN single point (12 atoms, 144 k-points): 43 s on 4 vCPUs (Intel Xeon).", "Together these used 5.3 vCPU-minutes."]}}